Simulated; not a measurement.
{"material": "amorphous Zr₀.₈B₀.₂O₁.₆₃N₀.₁₈ on monolayer MoS₂", "family": "amorphous insulators on monolayer channels", "design": {"channel": "MoS2", "host": "Zr", "guest": "B", "share": 0.2, "nitrogen": 0.1}, "what": "one cell of amorphous Zr₀.₈B₀.₂O₁.₆₃N₀.₁₈", "formula": "Zr30B7N7O60", "method": "Quenched from the melt with the learned potential PET-MAD, which also gave the vibrations, and relaxed with its cell in r²SCAN (our DFT code). The gap with vibrations is from one snapshot, so its difference from the gap at rest is noisy. A gap is at Γ. It passes over one filled level for every 20 anions, and up to as many empty ones that are spread over fewer than ten atoms. The optical permittivity is from r²SCAN in VASP.", "check_against_measurements": {"summary": "This method failed its check, against 20 barriers for holes by photoemission on MoS₂ and WS₂ of one or more layers. A change of insulator was 1.31 eV off (root mean square), where 0.5 was allowed and predicting no change gives 1.28. The values were 1.0 eV off, and the worst, one each of TiO₂ and ZnO, 2.5 eV. Three changes of channel on silica were 0.95 eV off, against 0.57. Six conduction edges by internal photoemission were from 0.4 eV too low to 1.4 eV too high. These figures are from before hydrogen was tethered to the anions in the melt. The channel's gap, which the barrier for electrons subtracts, is unchecked, as are the density, the permittivity and the bonds.", "properties": {}}, "caveats": ["By our own rule, a cell is partly crystallised if its cations' strongest Bragg peak is over half a perfect crystal's. Glassy ones have 0.15 to 0.4 of it, and some lie between.", "The hybrid's gaps of these glasses can miss those of real films by about 2 eV either way. Silica's is 9.9 eV against a measured 8.9 (Afanas'ev and Stesmans, 2000)."], "quench_ps": 13.8, "partly_crystallised": false, "density_g_cm3": 4.647, "optical_permittivity_zz": 4.4, "gap_ev": {"r2scan": 3.857, "hse06": 4.797, "dielectric_dependent_pbe0": 5.36, "dielectric_dependent_pbe0_with_vibrations": 4.73}, "cations": {"B": {"anions_around": 3.0, "median_bond_angstrom": 1.389}, "Zr": {"anions_around": 6.1, "median_bond_angstrom": 2.128}}, "largest_force_left_ev_angstrom": 0.046, "structure_from_learned_potential": {"lattice_angstrom": [[11.219, 0.0, 0.0], [0.0, 11.219, 0.0], [0.0, 0.0, 11.219]], "sites_fractional": [["O", 0.5399, 0.1509, 0.6082], ["Zr", 0.413, 0.199, 0.214], ["Zr", 0.8847, 0.9919, 0.5485], ["O", 0.4941, 0.4756, 0.9495], ["B", 0.3872, 0.6812, 0.6999], ["O", 0.7196, 0.9743, 0.4428], ["O", 0.7932, 0.6183, 0.3329], ["B", 0.4135, 0.6021, 0.2352], ["O", 0.4394, 0.0471, 0.3034], ["O", 0.6045, 0.8782, 0.8452], ["Zr", 0.9148, 0.7406, 0.0457], ["O", 0.8117, 0.7152, 0.76], ["N", 0.0361, 0.6593, 0.6374], ["O", 0.058, 0.4255, 0.2647], ["Zr", 0.6273, 0.3198, 0.6263], ["Zr", 0.0695, 0.2528, 0.1899], ["O", 0.265, 0.9897, 0.9681], ["O", 0.433, 0.1389, 0.0258], ["Zr", 0.8811, 0.309, 0.9566], ["O", 0.9355, 0.4465, 0.8523], ["O", 0.0281, 0.0925, 0.1201], ["Zr", 0.7606, 0.0067, 0.8809], ["O", 0.1419, 0.1808, 0.8117], ["O", 0.8844, 0.8758, 0.9282], ["N", 0.6933, 0.6796, 0.0082], ["O", 0.861, 0.4452, 0.4191], ["O", 0.0148, 0.6769, 0.8995], ["O", 0.856, 0.1557, 0.8867], ["O", 0.9534, 0.2095, 0.3557], ["O", 0.68, 0.9828, 0.0439], ["Zr", 0.0219, 0.9413, 0.2075], ["Zr", 0.5871, 0.0893, 0.4332], ["Zr", 0.2747, 0.013, 0.4008], ["O", 0.9198, 0.559, 0.091], ["O", 0.3666, 0.2626, 0.3756], ["O", 0.6048, 0.2212, 0.2931], ["O", 0.5267, 0.3294, 0.1365], ["Zr", 0.6197, 0.5147, 0.0612], ["O", 0.8813, 0.8119, 0.4898], ["Zr", 0.0596, 0.7726, 0.4912], ["O", 0.3297, 0.6951, 0.2299], ["O", 0.6035, 0.123, 0.8666], ["O", 0.1815, 0.554, 0.0953], ["O", 0.5177, 0.6087, 0.1769], ["O", 0.7985, 0.3654, 0.6552], ["Zr", 0.8477, 0.5426, 0.7107], ["B", 0.8048, 0.5551, 0.4389], ["O", 0.0807, 0.3198, 0.0064], ["Zr", 0.3642, 0.4091, 0.4718], ["Zr", 0.1538, 0.5171, 0.6288], ["Zr", 0.0874, 0.5184, 0.9531], ["O", 0.3705, 0.5054, 0.2962], ["Zr", 0.4728, 0.9938, 0.9049], ["Zr", 0.1797, 0.5654, 0.2752], ["N", 0.8536, 0.8437, 0.1915], ["Zr", 0.5343, 0.2762, 0.9401], ["O", 0.3383, 0.5834, 0.6403], ["O", 0.037, 0.3772, 0.6063], ["Zr", 0.6476, 0.6968, 0.8297], ["Zr", 0.7711, 0.8076, 0.3449], ["N", 0.1367, 0.9006, 0.8122], ["N", 0.3914, 0.0377, 0.7427], ["O", 0.7753, 0.5906, 0.5463], ["O", 0.4525, 0.8717, 0.0602], ["Zr", 0.2422, 0.9307, 0.6669], ["Zr", 0.6217, 0.8313, 0.1059], ["O", 0.9749, 0.1496, 0.5919], ["O", 0.6095, 0.8243, 0.2802], ["B", 0.2171, 0.8883, 0.9049], ["O", 0.7031, 0.3569, 0.9783], ["O", 0.8928, 0.3083, 0.14], ["Zr", 0.881, 0.4611, 0.2328], ["B", 0.0338, 0.1149, 0.3736], ["O", 0.2032, 0.5033, 0.8172], ["B", 0.6185, 0.3196, 0.2228], ["Zr", 0.2803, 0.826, 0.1141], ["Zr", 0.1502, 0.2285, 0.648], ["O", 0.5221, 0.3368, 0.7674], ["O", 0.7276, 0.2055, 0.5054], ["O", 0.686, 0.5292, 0.7755], ["O", 0.0406, 0.9092, 0.6166], ["Zr", 0.976, 0.8166, 0.7682], ["O", 0.4689, 0.6415, 0.7837], ["O", 0.227, 0.8603, 0.4844], ["Zr", 0.8915, 0.2891, 0.5187], ["O", 0.149, 0.1526, 0.3458], ["N", 0.0034, 0.9925, 0.3878], ["O", 0.3438, 0.3123, 0.9048], ["O", 0.2489, 0.2315, 0.1439], ["B", 0.4507, 0.0654, 0.6344], ["O", 0.2051, 0.5138, 0.4545], ["O", 0.4337, 0.0046, 0.5243], ["O", 0.8324, 0.9544, 0.7153], ["O", 0.2171, 0.0863, 0.5618], ["Zr", 0.2349, 0.1875, 0.961], ["O", 0.6951, 0.4135, 0.2213], ["O", 0.2167, 0.9428, 0.2379], ["Zr", 0.383, 0.4588, 0.789], ["O", 0.5366, 0.4197, 0.5194], ["O", 0.2624, 0.7819, 0.9436], ["O", 0.0816, 0.8073, 0.1008], ["O", 0.354, 0.7926, 0.6853], ["O", 0.0732, 0.6936, 0.3287], ["N", 0.2864, 0.356, 0.6332]]}, "structure_after_r2scan": {"lattice_angstrom": [[10.958, -0.308, 0.441], [-0.308, 11.143, 0.045], [0.441, 0.045, 11.353]], "sites_fractional": [["O", 0.5397, 0.1373, 0.5791], ["Zr", 0.3659, 0.1982, 0.2223], ["Zr", 0.8832, 0.0036, 0.5426], ["O", 0.497, 0.4632, 0.988], ["B", 0.4072, 0.6594, 0.6865], ["O", 0.7255, 0.973, 0.4452], ["O", 0.7697, 0.6132, 0.3582], ["B", 0.434, 0.627, 0.2429], ["O", 0.3998, 0.0448, 0.3095], ["O", 0.6063, 0.8928, 0.8255], ["Zr", 0.8733, 0.7532, 0.0457], ["O", 0.8038, 0.7344, 0.7392], ["N", 0.0306, 0.634, 0.6414], ["O", 0.0479, 0.4474, 0.2595], ["Zr", 0.6406, 0.2913, 0.6267], ["Zr", 0.0681, 0.287, 0.1761], ["O", 0.2526, 0.9568, 0.96], ["O", 0.4066, 0.1249, 0.0207], ["Zr", 0.8881, 0.3309, 0.9627], ["O", 0.9576, 0.4637, 0.8486], ["O", 0.063, 0.1113, 0.0937], ["Zr", 0.7561, 0.0296, 0.88], ["O", 0.1428, 0.1711, 0.821], ["O", 0.8774, 0.9034, 0.9327], ["N", 0.6829, 0.7235, 0.0062], ["O", 0.8459, 0.4393, 0.4305], ["O", 0.9787, 0.6896, 0.899], ["O", 0.8669, 0.173, 0.8983], ["O", 0.9801, 0.2286, 0.3562], ["O", 0.642, 0.9868, 0.0344], ["Zr", 0.0164, 0.9554, 0.1882], ["Zr", 0.5682, 0.0405, 0.402], ["Zr", 0.2288, 0.9832, 0.3855], ["O", 0.8474, 0.5688, 0.1037], ["O", 0.3843, 0.2931, 0.3623], ["O", 0.6271, 0.198, 0.3138], ["O", 0.5326, 0.2666, 0.1484], ["Zr", 0.6469, 0.529, 0.0467], ["O", 0.8726, 0.8176, 0.4733], ["Zr", 0.0349, 0.7507, 0.5011], ["O", 0.3424, 0.708, 0.2308], ["O", 0.6023, 0.1345, 0.8602], ["O", 0.1793, 0.6047, 0.1027], ["O", 0.5477, 0.6438, 0.1877], ["O", 0.8073, 0.3769, 0.6656], ["Zr", 0.8532, 0.5511, 0.7298], ["B", 0.79, 0.5486, 0.4603], ["O", 0.07, 0.3846, 0.017], ["Zr", 0.3973, 0.4242, 0.4726], ["Zr", 0.1649, 0.5106, 0.6335], ["Zr", 0.1037, 0.5631, 0.9421], ["O", 0.3921, 0.5301, 0.3107], ["Zr", 0.4664, 0.9887, 0.9005], ["Zr", 0.1905, 0.5674, 0.2902], ["N", 0.8373, 0.8558, 0.2008], ["Zr", 0.5297, 0.2795, 0.954], ["O", 0.369, 0.5695, 0.6115], ["O", 0.0612, 0.3581, 0.6317], ["Zr", 0.6418, 0.7172, 0.8288], ["Zr", 0.7481, 0.8076, 0.3532], ["N", 0.1425, 0.8909, 0.7918], ["N", 0.396, 0.0241, 0.7384], ["O", 0.7733, 0.5875, 0.5692], ["O", 0.4305, 0.8435, 0.0349], ["Zr", 0.2643, 0.9064, 0.648], ["Zr", 0.5833, 0.8394, 0.1201], ["O", 0.0085, 0.1475, 0.5742], ["O", 0.5851, 0.8785, 0.3002], ["B", 0.203, 0.8637, 0.89], ["O", 0.707, 0.3572, 0.9881], ["O", 0.8848, 0.3087, 0.1494], ["Zr", 0.853, 0.461, 0.2455], ["B", 0.0571, 0.1347, 0.3583], ["O", 0.2229, 0.517, 0.811], ["B", 0.616, 0.2886, 0.2342], ["Zr", 0.2481, 0.7891, 0.0986], ["Zr", 0.1694, 0.2049, 0.6523], ["O", 0.555, 0.3505, 0.7743], ["O", 0.7805, 0.1782, 0.5527], ["O", 0.713, 0.5504, 0.8587], ["O", 0.0257, 0.8995, 0.6061], ["Zr", 0.9608, 0.8419, 0.7749], ["O", 0.487, 0.6198, 0.766], ["O", 0.2171, 0.831, 0.4805], ["Zr", 0.9198, 0.2981, 0.5338], ["O", 0.1783, 0.1667, 0.3161], ["N", 0.0252, 0.0091, 0.3727], ["O", 0.3476, 0.296, 0.8909], ["O", 0.2483, 0.2712, 0.1147], ["B", 0.4639, 0.0422, 0.6266], ["O", 0.2056, 0.4976, 0.4578], ["O", 0.4483, 0.9567, 0.5367], ["O", 0.8377, 0.9801, 0.7188], ["O", 0.2341, 0.0674, 0.5494], ["Zr", 0.2283, 0.156, 0.9647], ["O", 0.6731, 0.4021, 0.2299], ["O", 0.201, 0.9247, 0.216], ["Zr", 0.3904, 0.429, 0.7723], ["O", 0.5655, 0.401, 0.5228], ["O", 0.224, 0.748, 0.925], ["O", 0.0538, 0.814, 0.089], ["O", 0.3597, 0.7655, 0.6888], ["O", 0.0801, 0.6887, 0.3367], ["N", 0.3075, 0.3446, 0.6327]]}, "run_times": ["r²SCAN and HSE06 on the channel in our DFT code, 2 runs (3 to 12 atoms): 8 to 30 s each on 16 vCPUs (AMD EPYC, Intel Xeon).", "melt, quench and vibrations of the glass with PET-MAD, 6 runs (104 atoms): 1,571 to 3,755 s each on 4 vCPUs (AMD EPYC).", "r²SCAN relaxation of the glass in our DFT code, 6 runs (104 atoms): 183 to 572 s each on 16 vCPUs (AMD EPYC).", "levels of the glass in our DFT code, once with HSE06 and twice with dielectric-dependent PBE0, 6 runs (104 atoms): 199 to 357 s each on 16 vCPUs (AMD EPYC, Intel Xeon).", "melt and quench of the film with PET-MAD, 16 runs (127 atoms): 1,242 to 2,470 s each on 4 vCPUs (AMD EPYC, Intel Xeon).", "relaxation of the sheet on the film with PET-MAD and D3, 16 runs (163 atoms): 419 to 796 s each on 4 vCPUs (AMD EPYC).", "r²SCAN+rVV10 relaxation of the stack in our DFT code, 16 runs (163 atoms): 75 to 118 s each on 16 vCPUs (AMD EPYC, Intel Xeon)."]}